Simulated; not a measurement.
{"reaction": "SiF3(NEtMe) → SiF3 + NEtMe", "what": "Loss of NEtMe from (ethylmethylamino)trifluorosilane as a radical, in the gas", "ligands": {"NEtMe": "ethylmethylamido"}, "about": "Each species is calculated as one uncharged molecule in vacuum, in its lowest form found, whatever its form in a real solid, liquid or vapour. Molecules are chosen to fill series, and some have never been made.", "series": ["Loss of X from SiF3X as a radical, in the gas", "Loss of NEtMe from Si(NEtMe)Z3 as a radical, in the gas"], "method": {"program": "The DFT code, in Gaussian basis sets, with all electrons and scalar relativity (X2C).", "structures": "Shapes, conformers and spins were searched with the learned potential OrbMol-v2. The lowest few of each spin were then relaxed in PBE0-D3(BJ), which also gave the harmonic vibrations. That used x2c-TZVPPall on C and H, and the energies' basis on other atoms.", "energies": "Single points on those structures, each with a search for lower electronic states, in x2c-TZVPPall (quadruple zeta from K on) with added diffuse functions, and with no counterpoise correction. Open shells are unrestricted, and so is a singlet where that lowers it. Each species has the spin that is lowest in ωB97M-V, which is the main method. ωB97M(2) is a double hybrid.", "CCSD(T)": "On restricted Hartree–Fock orbitals, in x2c-TZVPPall, plus MP2's change on going to x2c-QZVPPall with added diffuse functions. Hf to Hg instead have cc-pwCVTZ-PP and cc-pwCVQZ-PP, with core potentials. The valence is correlated, with any shells just under it, and the rest is frozen. It isn't extrapolated to a complete basis.", "thermal_terms": "An ideal gas at 1 bar, of rigid rotors with PBE0-D3(BJ)'s unscaled harmonic vibrations. The entropy of modes under about 100 cm⁻¹ is damped by Grimme's formula. Only one conformer counts, so entropies and free energies of floppy molecules are rough. All the methods share these terms, and the spin–orbit shift.", "charges_and_bond_orders": "Intrinsic charges and spin populations come from the DFT code's own form of intrinsic atomic orbitals, and bond orders are Wiberg–Mayer indices in similar orbitals.", "spin_orbit_coupling": "Only degenerate radicals' first-order lowering is counted, from their PBE0 orbitals, or for a free atom from the DFT code's built-in PBE atom."}, "check_against_measurements": "This reaction counts as unchecked, as the check had too few cases like it. On 36 measured main-group bond enthalpies (nearly all to H, halogens or alkyls, and none of them to Ga or In), ωB97M-V is off by a mean of 10 kJ/mol (3.1%), and passes the marks that were set beforehand.", "check_of_the_search": "Of 139 random reactions that were searched again, with 2.5 times the effort and other random starts, 0 of 263 species and 2 of 32 saddles came out over 4 kJ/mol lower. The largest fall in a barrier was 41 kJ/mol (13%). The reaction enthalpies moved by a mean of 0.1 kJ/mol (0.04%). That leaves out 1 whose repeat hadn't ended.", "products_less_reactants": {"enthalpy_at_298_K_kJ_per_mol": {"ωB97M-V": 444.8, "PBE0-D3(BJ)": 418.5, "r²SCAN-D4": 404.5, "ωB97M(2)": 443.4, "CCSD(T)": 445.3}, "agreement": "The 5 values agree on its sign. They span 41 kJ/mol, or 9% of ωB97M-V's.", "its_parts_kJ_per_mol": {"ωB97M-V electronic energy": 460.6, "spin–orbit shift": 0.0, "PBE0-D3(BJ) zero-point energy": -18.3, "heating to 298 K": 2.6}, "PBE0-D3(BJ)_entropy_at_298_K_J_per_mol_K": 186, "ωB97M-V_Gibbs_energy_at_1_bar_kJ_per_mol": {"298 K": 389, "500 K": 351, "700 K": 313}, "D3(BJ)_dispersion's_part_of_PBE0's_value_kJ_per_mol": 12.4}, "the_broken_bond_in_PBE0-D3(BJ)": {"ligand": "NEtMe", "distances_Å": {"Si–N": 1.672}, "bond_order": 0.89, "relaxed_force_constant_N_per_m": 524, "ligand's_intrinsic_charge_e": -0.32, "ligand's_Bader_charge_e": -0.73, "electronic_energy_to_part_the_unrelaxed_fragments_kJ_per_mol": 446, "their_relaxation_afterwards_kJ_per_mol": {"the rest": -2, "the ligand": -11}}, "ceilings_on_the_rate": {"method": "A rough ceiling, as no path was searched: the equilibrium constant, times the rate at which the two products would rejoin if every collision of hard spheres 5 Å across did so, and at most kT/h. A barrier to rejoining, a change of spin or the need to line up makes the real rate lower, perhaps by powers of ten. It's the forward rate alone, in the high-pressure limit, so a small molecule at a reactor's pressure can be far slower, and a surface far faster. The rates aren't checked against measurements, and an error of 10 kJ/mol changes one 8-fold at 300 °C. The methods share their entropies, whose error can be tenfold too, and isn't in the spread.", "200 °C": {"log10_of_the_rate_per_s": {"ωB97M-V": -29.5, "PBE0-D3(BJ)": -26.6, "r²SCAN-D4": -25.1, "ωB97M(2)": -29.4, "CCSD(T)": -29.6}, "spread_across_methods_in_powers_of_ten": 4.5, "in_ωB97M-V": {"set_by": "the products' parting", "ΔH_kJ_per_mol": 444, "log10_of_the_prefactor_of_exp(−ΔH/RT)_per_s": 19.5}}, "300 °C": {"log10_of_the_rate_per_s": {"ωB97M-V": -21.0, "PBE0-D3(BJ)": -18.6, "r²SCAN-D4": -17.3, "ωB97M(2)": -20.8, "CCSD(T)": -21.0}, "spread_across_methods_in_powers_of_ten": 3.7, "in_ωB97M-V": {"set_by": "the products' parting", "ΔH_kJ_per_mol": 443, "log10_of_the_prefactor_of_exp(−ΔH/RT)_per_s": 19.4}}, "400 °C": {"log10_of_the_rate_per_s": {"ωB97M-V": -15.0, "PBE0-D3(BJ)": -12.9, "r²SCAN-D4": -11.8, "ωB97M(2)": -14.9, "CCSD(T)": -15.0}, "spread_across_methods_in_powers_of_ten": 3.2, "in_ωB97M-V": {"set_by": "the products' parting", "ΔH_kJ_per_mol": 442, "log10_of_the_prefactor_of_exp(−ΔH/RT)_per_s": 19.3}}}, "species": [{"species": "SiF3(NEtMe)", "name": "(ethylmethylamino)trifluorosilane", "formula": "C3H8F3NSi", "spin": "singlet", "starts_relaxed": {"by the learned potential": 24, "by DFT, until clearly higher": 3}, "in_PBE0-D3(BJ)": {"bonds_to_the_centre": [{"ligand": "F", "count": 3, "distances_Å": {"Si–F": 1.577}, "bond_order": 0.68, "relaxed_force_constant_N_per_m": 570, "ligand's_intrinsic_charge_e": -0.55}, {"ligand": "NEtMe", "count": 1, "distances_Å": {"Si–N": 1.672}, "bond_order": 0.89, "relaxed_force_constant_N_per_m": 524, "ligand's_intrinsic_charge_e": -0.32}], "angles_degrees": {"F–Si–F": [105, 110], "F–Si–N": [110, 116]}, "centre's_charge_e": {"intrinsic": 1.98, "Bader": 3.29}, "dipole_moment_D": 3.0, "highest_filled_level_eV": -7.25, "orbital_gap_eV": 6.96, "zero_point_energy_kJ_per_mol": 318.1, "entropy_at_298_K_J_per_mol_K": 412, "strongest_harmonic_infrared_bands_[cm⁻¹,km/mol]": [[863, 96], [949, 160], [984, 176], [1065, 139], [1227, 94]], "atoms_Å": "Si 0.000 0.000 0.000; F 0.992 0.859 0.875; F -0.282 0.741 -1.363; F 0.813 -1.300 -0.388; C -1.558 -1.944 2.662; C -1.452 -0.482 2.263; N -1.431 -0.254 0.825; C -2.681 -0.505 0.137; H -2.474 -2.400 2.283; H -1.566 -2.040 3.749; H -0.711 -2.514 2.275; H -2.294 0.082 2.683; H -0.548 -0.047 2.695; H -2.969 -1.561 0.158; H -3.485 0.076 0.602; H -2.610 -0.196 -0.905"}}, {"species": "SiF3", "name": "silicon trifluoride", "formula": "F3Si", "spin": "doublet", "⟨S²⟩_in_ωB97M-V": 0.751, "starts_relaxed": {"by the learned potential": 16, "by DFT, until clearly higher": 3}, "in_PBE0-D3(BJ)": {"bonds_to_the_centre": [{"ligand": "F", "count": 3, "distances_Å": {"Si–F": 1.581}, "bond_order": 0.73, "relaxed_force_constant_N_per_m": 555, "ligand's_intrinsic_charge_e": -0.54}], "angles_degrees": {"F–Si–F": [108]}, "centre's_charge_e": {"intrinsic": 1.63, "Bader": 2.55}, "centre's_intrinsic_spin_population": 0.83, "dipole_moment_D": 1.11, "highest_filled_level_eV": -7.92, "orbital_gap_eV": 4.48, "zero_point_energy_kJ_per_mol": 22.1, "entropy_at_298_K_J_per_mol_K": 283, "strongest_harmonic_infrared_bands_[cm⁻¹,km/mol]": [[282, 20], [399, 58], [826, 75], [954, 371]], "atoms_Å": "Si 0.000 0.000 0.000; F -1.015 0.765 0.940; F -0.079 0.652 -1.438; F 1.459 0.234 0.562"}}, {"species": "NEtMe", "name": "ethylmethylaminyl radical", "formula": "C3H8N", "smiles": "CC[N]C", "spin": "doublet", "⟨S²⟩_in_ωB97M-V": 0.754}], "run_times": ["search over shapes, conformers and spins, with the learned potential OrbMol-v2, 3 runs (4 to 16 atoms): 22 to 37 s each on 4 vCPUs (AMD EPYC, Intel Xeon).", "PBE0-D3(BJ) relaxations and vibrations, in the DFT code (16 atoms): 92 s on 8 vCPUs (AMD EPYC).", "single points in four functionals, with PBE0's charges and bond orders, in the DFT code (16 atoms): 89 s on 8 vCPUs (AMD EPYC).", "PBE0-D3(BJ) relaxations and vibrations, in the DFT code, 2 runs (4 to 12 atoms): 32 to 34 s each on 4 vCPUs (AMD EPYC).", "single points in four functionals, with PBE0's charges and bond orders, in the DFT code, 2 runs (4 to 12 atoms): 13 to 47 s each on 4 vCPUs (AMD EPYC).", "CCSD(T) in a triple-zeta basis, and MP2 in a quadruple-zeta one, in the DFT code (16 atoms): 211 s on 16 vCPUs (AMD EPYC).", "CCSD(T) in a triple-zeta basis, and MP2 in a quadruple-zeta one, in the DFT code (4 atoms): 16 s on 4 vCPUs (AMD EPYC).", "CCSD(T) in a triple-zeta basis, and MP2 in a quadruple-zeta one, in the DFT code (12 atoms): 94 s on 8 vCPUs (AMD EPYC).", "PBE0-D3(BJ) single points of the two unrelaxed fragments, in the DFT code (4 atoms): 8 s on 4 vCPUs (AMD EPYC)."]}